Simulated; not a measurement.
{"material": "amorphous Hf₄₄Si₃₅Al₂₁ oxide", "nominal_atomic_percent": {"Al": 7.25, "Hf": 15.2, "O": 65.46, "Si": 12.09}, "how_its_cells_were_made": "The learned potential PET-MAD-S 1.6 cooled 6 melts of about 99 atoms (starting temperature 4300 to 4500 K) at 95 to 99 K/ps, with its pressure corrected to DFT's, to 45% of their starting temperature, and then to 300 K in a few ps. VASP, in r²SCAN+rVV10 without spin, then relaxed each glass's atoms and volume at 0 K. Springs kept the hot anions from pairing. So fast a quench leaves more disorder than a real glass has, and the composition may really crystallise or unmix.", "cell": "Number 6 of 6. One cell's values scatter about the glass's.", "atoms_in_the_cell": {"Al": 8, "Hf": 15, "O": 66, "Si": 12}, "structure": {"method": "A learned potential's quench, last relaxed in r²SCAN+rVV10 by our DFT code.", "cubic_cell_side_angstrom": 10.887, "positions_angstrom": {"Al": [[5.7, 1.81, 0.48], [3.59, 4.23, 10.72], [6.41, 6.31, 4.58], [0.18, 10.17, 6.48], [9.72, 7.1, 0.17], [2.45, 4.2, 7.64], [1.47, 7.01, 10.74], [8.25, 3.49, 8.49]], "Hf": [[2.97, 9.21, 9.63], [10.5, 5.49, 2.73], [6.21, 0.69, 8.5], [9.96, 1.35, 8.28], [4.98, 6.85, 8.02], [1.51, 7.02, 7.2], [5.36, 3.53, 3.23], [3.58, 6.54, 5.0], [1.79, 9.93, 1.79], [9.84, 2.69, 5.35], [2.66, 1.51, 9.64], [6.73, 8.62, 10.41], [2.24, 1.84, 4.88], [4.49, 8.26, 1.75], [3.31, 10.01, 6.45]], "O": [[1.63, 0.12, 5.8], [6.97, 9.92, 8.98], [6.11, 7.05, 1.01], [3.01, 10.86, 8.36], [9.38, 4.02, 2.17], [2.32, 7.31, 9.18], [9.12, 1.54, 1.57], [4.8, 1.15, 9.87], [2.42, 5.55, 0.41], [4.14, 4.55, 1.75], [8.43, 2.39, 4.04], [2.56, 8.22, 0.73], [9.62, 3.24, 7.3], [3.27, 5.77, 7.16], [3.48, 9.61, 2.67], [6.6, 7.23, 9.09], [10.16, 0.91, 6.34], [10.04, 7.12, 4.06], [0.23, 6.76, 1.18], [4.73, 8.95, 10.63], [10.71, 6.61, 9.62], [1.49, 4.93, 2.78], [6.32, 9.51, 1.72], [7.94, 6.31, 5.43], [4.66, 1.57, 1.87], [2.68, 2.69, 0.61], [10.16, 10.05, 8.18], [10.14, 9.27, 5.35], [0.51, 2.48, 4.3], [5.45, 0.26, 6.66], [0.15, 9.28, 2.78], [5.46, 6.78, 6.12], [8.43, 9.08, 3.32], [3.3, 2.89, 3.41], [2.52, 3.02, 6.39], [6.01, 7.88, 3.65], [6.58, 4.01, 8.58], [3.39, 6.75, 2.84], [3.01, 3.53, 9.14], [5.76, 2.21, 4.68], [4.16, 8.64, 7.97], [8.68, 6.55, 1.47], [3.51, 8.43, 5.34], [9.14, 2.66, 9.92], [9.65, 0.23, 10.28], [2.41, 10.84, 0.04], [0.87, 5.02, 7.99], [6.4, 10.51, 4.24], [6.88, 2.79, 1.96], [4.99, 5.08, 4.45], [1.98, 0.93, 2.55], [10.2, 6.59, 6.92], [6.85, 5.3, 2.93], [0.6, 9.06, 10.36], [4.71, 5.52, 9.74], [8.88, 5.12, 8.8], [3.87, 0.43, 4.85], [7.17, 1.1, 10.71], [0.87, 1.7, 8.85], [8.96, 8.58, 10.4], [1.64, 6.45, 5.34], [7.2, 4.95, 0.15], [10.04, 4.81, 4.81], [1.44, 8.98, 7.14], [5.25, 3.4, 10.76], [7.8, 1.7, 8.03]], "Si": [[5.47, 0.68, 5.04], [10.28, 5.62, 8.36], [8.73, 1.44, 0.03], [3.09, 1.98, 2.03], [10.11, 9.62, 9.75], [8.44, 2.72, 2.47], [9.51, 6.23, 5.41], [6.04, 4.58, 9.96], [2.81, 5.44, 2.03], [9.94, 8.82, 3.85], [7.17, 5.91, 1.46], [6.82, 9.28, 3.26]]}}, "density": {"method": "The volume that VASP's r²SCAN+rVV10 gave after the learned potential's quench.", "known_error": "It was 4% from the measured density (root mean square) in 45 oxide glasses and dense films.", "g_per_cm3": 5.52}, "thermal_conductivity": {"method": "Calculated by the harmonic theory of Allen and Feldman, in r²SCAN+rVV10 without spin, by our plane-wave PAW DFT code. That relaxed the cell's atoms again at its volume, to 0.003 eV/Å, and found its force constants by perturbation theory, at 500 eV and Γ. They were interpolated to 4×4×4 wavevectors, with the long-ranged forces of the Born charges. A mode's diffusivity sums its couplings to the others by the heat flux, and we gave that sum's delta function a Gaussian's standard deviation of 1.3 meV, which is four spacings of the lower half of the modes. The modes have Bose–Einstein statistics, and the structure is frozen at every temperature. Anharmonicity, the long free paths of sound waves, any electrons' heat and a film's interfaces are left out.", "known_error": "It usually reads low, and it failed its check on films. For about 55 bulk oxide glasses at room temperature, it gave a median 0.8 of the measured value, and 0.65 to 1.1 for eight in ten. About a quarter of those were measured as diffusivities, which we multiplied by our own heat capacities. For 19 oxide and nitride films the median was 0.8 too, but that range was 0.5 to 1.6, and it predicted the changes between one laboratory's films no better than assuming none. In–Zn and In–Ga–Zn oxides read 0.45 to 0.75, and no oxide of Hf or Zr could be checked. Other temperatures are nearly unchecked, and the cold values can be much lower still, as Si₃N₄'s was at 100 K.", "at_300_k_w_per_m_k": 0.693, "along_x_y_and_z_at_300_k_w_per_m_k": [0.721, 0.668, 0.69], "by_temperature_w_per_m_k": {"100 K": 0.326, "150 K": 0.457, "200 K": 0.558, "250 K": 0.635, "300 K": 0.693, "400 K": 0.771, "500 K": 0.818, "600 K": 0.848}}, "dielectric_response": {"method": "Perturbation theory in r²SCAN+rVV10 by our DFT code, on a shifted 2×2×2 mesh, with the ions' part from the harmonic modes at Γ. One soft mode can dominate that part in a cell.", "known_error": "These weren't themselves checked against measurements. In 356 oxide cells both constants were a median 2% above those of a method in VASP, whose static constant erred by about 25% against measured oxides. That one was 1.6 to 1.8 times too high for five of nine films with much La or Zr, and only 0.4 to 0.6 of the four highest measured constants, those of Nb₂O₅, SrTa₂O₆, LaLuO₃ and a bismuth borate.", "electronic_dielectric_constant": 3.15, "static_dielectric_constant": 10.1, "mean_born_charges_e": {"Al": 3.0, "Hf": 4.51, "O": -2.01, "Si": 3.41}}, "run_times": ["r²SCAN+rVV10 relaxation, perturbation theory with a field and Allen–Feldman sums in our DFT code (101 atoms): 585 s on 16 vCPUs (AMD EPYC)."]}